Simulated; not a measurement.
{"series": "A molecule breaks one of a surface atom's bonds (the proton's relay: H₂O; the surface: α-quartz SiO₂(0001) with 9.7 geminal silanols per nm²; the site: 1; the bond: to OH; the atom's end groups: (OH)₂; the atom's bonds to the solid: 2)", "what_changes": "the etchant", "about": "These values are gathered from the members' own records, and the series may have further members that aren't given here. A pair of members is compared in the methods that have both. The methods disagree on it if two put it in opposite orders, each by more than any stated margin, and it's otherwise too close to tell if one is within that margin. Signs are counted likewise. A percentage is null where the mean size is within the margin. Agreement between methods doesn't show that they're right.", "quantities": [{"quantity": "the adsorption energy, in eV", "methods_and_checks": ["Plane-wave PAW DFT on slabs in the DFT code, with no zero-point terms. A learned potential proposed the structures, r²SCAN+rVV10 converged them, and any other method is a single point on those. Where 17 saddles from the same search were set against experiments, mostly for small molecules on silicon and metals, r²SCAN+rVV10's energy from the gas was off by 0.38 eV on average (70% of their mean size), and too low in 16. Against seven measured activation energies of eliminations from silanes, halodisilanes and germanes in the gas, r²SCAN+rVV10 with zero-point terms was off by 0.18 eV on average (8%), and missed our mark on the changes between like reactions (0.28 eV off, or about 100% of their mean size). On those molecules ωB97M-V (7%) and CCSD(T) (5%) met our marks. The highest step of one atom's removal didn't predict the measured activation energies of eight whole etches of Si and SiO₂, and missed our mark. Three of those, all by halogens or their atoms, had a stage for which no path to a stable product was found, and the other five were off by 0.8 eV on average (about 80%). RPBE has no dispersion term, so can put a state that dispersion binds, as it does a large adsorbed molecule, far too high. The methods' agreement is therefore also counted without it. A value “on a cluster” is a hybrid's on the slab, corrected to the named method on a cluster that is cut from it, and so isn't independent of that hybrid's."], "members": [{"member": "HCl", "note": "Its own record lists a doubt. Its path starts with one bond already parted, for which no saddle was located. In its adsorbed complex a proton is shared or has passed to a base.", "r²SCAN+rVV10": -0.99, "CCSD(T) on a cluster": -0.59, "HSE06-D3(BJ)": -0.94, "rev-vdW-DF2": -0.87, "RPBE": -0.2, "ωB97M-V": -0.69}, {"member": "HF", "r²SCAN+rVV10": -1.08, "CCSD(T) on a cluster": -0.89, "HSE06-D3(BJ)": -1.01, "rev-vdW-DF2": -1.0, "RPBE": -0.57, "ωB97M-V": -0.92}], "agreement": {"margin": 0.03, "all methods but CCSD(T) on a cluster and RPBE": {"on_each_member's_sign": {"agree": 2, "disagree": 0}, "on_each_pair's_order": {"agree": 1, "disagree": 0}}, "all methods": {"on_each_member's_sign": {"agree": 2, "disagree": 0}, "on_each_pair's_order": {"agree": 1, "disagree": 0}}, "HSE06-D3(BJ) against r²SCAN+rVV10": {"on_each_member's_sign": {"agree": 2, "disagree": 0}, "on_each_pair's_order": {"agree": 1, "disagree": 0}, "mean_difference": 0.06, "mean_absolute_difference_as_percent_of_the_mean_size": 5.8, "mean_absolute_difference_in_changes_between_members_as_percent_of_their_mean_size": 22.2}, "rev-vdW-DF2 against r²SCAN+rVV10": {"on_each_member's_sign": {"agree": 2, "disagree": 0}, "on_each_pair's_order": {"agree": 1, "disagree": 0}, "mean_difference": 0.1, "mean_absolute_difference_as_percent_of_the_mean_size": 9.7, "mean_absolute_difference_in_changes_between_members_as_percent_of_their_mean_size": 44.4}, "ωB97M-V against r²SCAN+rVV10": {"on_each_member's_sign": {"agree": 2, "disagree": 0}, "on_each_pair's_order": {"agree": 1, "disagree": 0}, "mean_difference": 0.23, "mean_absolute_difference_as_percent_of_the_mean_size": 22.2, "mean_absolute_difference_in_changes_between_members_as_percent_of_their_mean_size": 155.6}, "CCSD(T) on a cluster against r²SCAN+rVV10": {"on_each_member's_sign": {"agree": 2, "disagree": 0}, "on_each_pair's_order": {"agree": 1, "disagree": 0}, "mean_difference": 0.295, "mean_absolute_difference_as_percent_of_the_mean_size": 28.5, "mean_absolute_difference_in_changes_between_members_as_percent_of_their_mean_size": 233.3}, "RPBE against r²SCAN+rVV10": {"on_each_member's_sign": {"agree": 2, "disagree": 0}, "on_each_pair's_order": {"agree": 1, "disagree": 0}, "mean_difference": 0.65, "mean_absolute_difference_as_percent_of_the_mean_size": 62.8, "mean_absolute_difference_in_changes_between_members_as_percent_of_their_mean_size": 311.1}}}, {"quantity": "the reaction energy, in eV", "methods_and_checks": ["Plane-wave PAW DFT on slabs in the DFT code, with no zero-point terms. A learned potential proposed the structures, r²SCAN+rVV10 converged them, and any other method is a single point on those. Where 17 saddles from the same search were set against experiments, mostly for small molecules on silicon and metals, r²SCAN+rVV10's energy from the gas was off by 0.38 eV on average (70% of their mean size), and too low in 16. Against seven measured activation energies of eliminations from silanes, halodisilanes and germanes in the gas, r²SCAN+rVV10 with zero-point terms was off by 0.18 eV on average (8%), and missed our mark on the changes between like reactions (0.28 eV off, or about 100% of their mean size). On those molecules ωB97M-V (7%) and CCSD(T) (5%) met our marks. The highest step of one atom's removal didn't predict the measured activation energies of eight whole etches of Si and SiO₂, and missed our mark. Three of those, all by halogens or their atoms, had a stage for which no path to a stable product was found, and the other five were off by 0.8 eV on average (about 80%). RPBE has no dispersion term, so can put a state that dispersion binds, as it does a large adsorbed molecule, far too high. The methods' agreement is therefore also counted without it. A value “on a cluster” is a hybrid's on the slab, corrected to the named method on a cluster that is cut from it, and so isn't independent of that hybrid's."], "members": [{"member": "HCl", "note": "Its own record lists a doubt. In its adsorbed complex a proton is shared or has passed to a base.", "r²SCAN+rVV10": 0.48, "CCSD(T) on a cluster": 0.52, "HSE06-D3(BJ)": 0.41, "rev-vdW-DF2": 0.48, "RPBE": 0.48, "ωB97M-V": 0.48}, {"member": "HF", "r²SCAN+rVV10": -0.12, "CCSD(T) on a cluster": -0.1, "HSE06-D3(BJ)": -0.07, "rev-vdW-DF2": -0.07, "RPBE": -0.2, "ωB97M-V": -0.09}], "agreement": {"margin": 0.03, "all methods but CCSD(T) on a cluster and RPBE": {"on_each_member's_sign": {"agree": 2, "disagree": 0}, "on_each_pair's_order": {"agree": 1, "disagree": 0}}, "all methods": {"on_each_member's_sign": {"agree": 2, "disagree": 0}, "on_each_pair's_order": {"agree": 1, "disagree": 0}}, "HSE06-D3(BJ) against r²SCAN+rVV10": {"on_each_member's_sign": {"agree": 2, "disagree": 0}, "on_each_pair's_order": {"agree": 1, "disagree": 0}, "mean_difference": -0.01, "mean_absolute_difference_as_percent_of_the_mean_size": 20.0, "mean_absolute_difference_in_changes_between_members_as_percent_of_their_mean_size": 20.0}, "rev-vdW-DF2 against r²SCAN+rVV10": {"on_each_member's_sign": {"agree": 2, "disagree": 0}, "on_each_pair's_order": {"agree": 1, "disagree": 0}, "mean_difference": 0.025, "mean_absolute_difference_as_percent_of_the_mean_size": 8.3, "mean_absolute_difference_in_changes_between_members_as_percent_of_their_mean_size": 8.3}, "ωB97M-V against r²SCAN+rVV10": {"on_each_member's_sign": {"agree": 2, "disagree": 0}, "on_each_pair's_order": {"agree": 1, "disagree": 0}, "mean_difference": 0.015, "mean_absolute_difference_as_percent_of_the_mean_size": 5.0, "mean_absolute_difference_in_changes_between_members_as_percent_of_their_mean_size": 5.0}, "CCSD(T) on a cluster against r²SCAN+rVV10": {"on_each_member's_sign": {"agree": 2, "disagree": 0}, "on_each_pair's_order": {"agree": 1, "disagree": 0}, "mean_difference": 0.03, "mean_absolute_difference_as_percent_of_the_mean_size": 10.0, "mean_absolute_difference_in_changes_between_members_as_percent_of_their_mean_size": 3.3}, "RPBE against r²SCAN+rVV10": {"on_each_member's_sign": {"agree": 2, "disagree": 0}, "on_each_pair's_order": {"agree": 1, "disagree": 0}, "mean_difference": -0.04, "mean_absolute_difference_as_percent_of_the_mean_size": 13.3, "mean_absolute_difference_in_changes_between_members_as_percent_of_their_mean_size": 13.3}}}]}